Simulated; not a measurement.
{"formula": "SrTaF7", "space_group": "P2_1/m", "property": "point defect", "of": {"defect": "La on Sr's site"}, "method": {"name": "HSE06 supercell at one k-point, with the atoms held where r²SCAN left them after a search in PBEsol, and corrected for its size", "program": "VASP 6.6.1, with our DFT code for the band gap and the permittivities, and pydefect 0.10.1 for the correction", "known_error": "Twenty donors' levels were 0.13 eV from measured ones on average, but the eight deeper than 0.1 eV were 0.3 off and the worst 1.2."}, "notes": ["Charges from +1 to −1 were calculated, in a supercell of 72 atoms whose images lie 9.9 Å apart. There, at one mean-value k-point, away from Γ, VASP relaxed eight defect structures with PBEsol, and then, with r²SCAN, the best at each charge that the defect held. A relaxation stops, often at its first step in the second functional, once it is predicted to gain under 4 meV more in the first or 8 meV in the second, and that gain is counted. One that runs out of steps may have up to 50 meV left. The size correction (after Kumagai and Oba) uses a static permittivity of 7.7 to 8.6 by axis.", "Only the nearest neighbours are listed, so longer bonds may be left out.", "The remaining notes are on the crystal's structure and ground state.", "The gap of a halide in r²SCAN is typically 25 to 35% too narrow, by our tests."], "caution": "Some of these results are doubtful; see the notes after them.", "values": {"host_band_gap_eV": 7.85, "stable_charges": [1, 0], "further_charges_may_be_stable": true, "transition_levels": [{"charges": "+1/0", "above_valence_band_eV": 7.11, "below_conduction_band_eV": 0.73}]}, "structure": {"cell": {"a": 4.875, "b": 7.218, "c": 6.718, "beta": 94.29}, "sites": [["Sr", "2e", 0.031, 0.25, 0.3169], ["Ta", "2e", 0.4644, 0.25, 0.7817], ["F", "2e", 0.1671, 0.25, 0.9542], ["F", "2e", 0.5837, 0.25, 0.5053], ["F", "2e", 0.649, 0.25, 0.0514], ["F", "4f", 0.1923, 0.0758, 0.6412], ["F", "4f", 0.3239, 0.5264, 0.2155]], "relaxed_in": "r²SCAN", "starting_structure": "a calculated one from the Materials Project"}, "ground_state": {"method": "r²SCAN", "program": "our DFT code", "energy_above_hull_meV_per_atom": 0, "magnetic_order": "none"}, "notes_on_the_results": {"notes": ["VASP then ran HSE06 on two of the defect's structures and on the perfect cell, with the atoms held. Those are the states that were stable in r²SCAN or might become so, and the hybrid hasn't tested any other charge. The valence-band top is the perfect cell's highest level, moved by r²SCAN's step from its k-point to the true top, and the gap of 7.8 eV is HSE06's by our DFT code. These values leave out spin–orbit coupling, which narrows the ground state's gap by 0.04 eV.", "As the Fermi level rises through the gap, the defect's charge goes from +1 to 0. (+1/0) lies 7.11 eV above the valence-band top and 0.73 eV below the conduction-band bottom. No negative state was found to be stable in the gap (but no starting structure put a second electron into the first one's distortion).", "Counting from the valence-band top, the study from r²SCAN's energies, in the same gap, has (+1/0) at 6.02 eV. That study's energy at a charge of 0 isn't plain r²SCAN's, whose self-interaction tends to spread a carrier. The trapped electron's energy is taken from its orbital, as calculated in the same structure without that carrier.", "At a charge of +1, it has 10 F at 2.41 to 2.78 Å, where Sr had 10 F at 2.48 to 2.89 Å. At a charge of 0, with one unpaired electron and 91% of the atoms' spin on one Ta, it has 10 F at 2.43 to 2.62 Å, where Sr had 10 F at 2.48 to 2.89 Å.", "With self-interaction taken out, the study in r²SCAN traps an electron 1.83 eV from the conduction-band bottom, at a charge of 0. Methods can differ by half an eV or more on such a carrier, even on one structure.", "Where La has a partly filled d or f shell, its levels are less sure, since its structures and spins are r²SCAN's, and a hybrid too can misplace such a shell. At a charge of −1 the extra electrons spread widely from each of the search's usual starting structures that settled in PBEsol, whose conduction band lies too low. A DX centre isn't ruled out.", "HSE06 often makes so wide a gap too narrow, by a few tenths of an eV or, in the widest, by over 2 eV, so levels may lie further from one edge or both than is given, and one just inside the true gap may be missed."]}, "run_times": {"this_property": ["Our DFT code, r²SCAN single point (18 atoms, 40 k-points): 8 s on 4 vCPUs (AMD EPYC).", "Our DFT code, HSE06 single point with band energies (18 atoms, 24 k-points, bands at 2 k-points): 48 s on 16 vCPUs (AMD EPYC).", "Our DFT code, r²SCAN single point with band energies (18 atoms, 72 k-points, bands at 4 k-points): 11 s on 4 vCPUs (AMD EPYC).", "Our DFT code, r²SCAN DFPT Γ-point phonons, permittivity and Born charges with their ground state (18 atoms, 40 k-points, further k-points of its own for the field's response): 30 s on 16 vCPUs (AMD EPYC).", "pydefect, finite-size charge corrections, 16 runs: 2 to 3 s each on 4 vCPUs, summing to 36 s.", "Its runs, timed or not, include those on the perfect crystal, and the semilocal search for the defect's structures."]}}